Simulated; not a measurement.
{"formula": "La6ZnIn", "space_group": "I4/mmm", "property": "electric field gradients and quadrupole couplings", "method": {"name": "r²SCAN", "program": "dft", "known_error": "In our tests on 74 crystals, none a known magnet or with a U, 83 quadrupole couplings lay typically 10% from the measured ones, but small ones can be far off, and in four salts with nearly degenerate d orbitals Fe's Mössbauer splittings were mostly 1.6 to 3 times too large."}, "notes": ["The gradients are for atoms at rest. Vzz is the tensor's principal value of largest size. A coupling is the size of eQVzz/h, for the isotope's tabulated quadrupole moment Q (Stone, IAEA, INDC(NDS)-0833, 2021). A site's number counts its element's sites in the structure's order.", "Spin–orbit coupling is left out, which can move the gradients at and beside In. In our tests it moved some heavy elements' by next to nothing, and Bi's in Bi₂Se₃ by over half.", "The gradients are those of the magnetic state, whose order, uneven filling of the orbitals or slight distortion can give a site a gradient or an asymmetry that the structure's symmetry forbids. Where it makes a site's atoms differ, the largest is given. An NQR line leaves out the hyperfine field of that order, which would split it.", "The remaining notes are on the crystal's structure and ground state.", "r²SCAN can give a metal moments that are too large, or that the real one lacks, and can choose the wrong order."], "caution": "Some of these results are doubtful; see the notes after them.", "values": {"sites": {"La1": {"Vzz_1e21_V_per_m2": 2.99, "asymmetry": 0.0, "isotope": "139La", "quadrupole_coupling_size_MHz": 14.9, "highest_NQR_line_MHz": 3.2}, "La2": {"Vzz_1e21_V_per_m2": 5.48, "asymmetry": 0.58, "isotope": "139La", "quadrupole_coupling_size_MHz": 27.3, "highest_NQR_line_MHz": 5.64}, "Zn": {"Vzz_1e21_V_per_m2": -2.51, "asymmetry": 0.0, "isotope": "67Zn", "quadrupole_coupling_size_MHz": 7.42, "highest_NQR_line_MHz": 2.23}, "In": {"Vzz_1e21_V_per_m2": -3.04, "asymmetry": 0.0, "Vzz_axis": "along c", "isotope": "115In", "quadrupole_coupling_size_MHz": 56.7, "highest_NQR_line_MHz": 9.44}}}, "structure": {"cell": {"a": 5.566, "c": 17.611}, "sites": [["La", "4e", 0, 0, 0.2518], ["La", "8g", 0, 0.5, 0.1042], ["Zn", "2a", 0, 0, 0], ["In", "2b", 0, 0, 0.5]], "relaxed_in": "r²SCAN", "starting_structure": "a calculated one from the Alexandria database"}, "ground_state": {"method": "r²SCAN", "program": "dft", "energy_above_hull_meV_per_atom": 28, "magnetic_order": "antiferromagnetic"}, "notes_on_the_results": {"notes": ["By Löwdin's projections, In's p orbital along the axis of Vzz holds 0.83 electrons, and the two across it 0.79 each on average. These counts move charge from anions to cations, so they compare only between sites with like neighbours, and to about 0.03 electron. In our tests an imbalance of under 0.2 electron followed the gradient poorly.", "At La1, La2 and Zn, a coarser mesh of k-points may change the gradient by up to a quarter, or by 0.04 × 10²¹ V/m² where it is small."]}, "run_times": {"this_property": ["r²SCAN single point with electric field gradients, 2 runs (16 atoms, spin-polarised): 77 s (243 k-points) and 2.5 min (384 k-points) on 16 vCPUs (AMD EPYC).", "r²SCAN single point (16 atoms, 243 k-points, spin-polarised): 91 s on 16 vCPUs (AMD EPYC).", "Together these used 85 vCPU-minutes."]}}